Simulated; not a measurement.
{"formula": "Bi3O2Se3", "space_group": "I4/mmm", "property": "one free layer's structure and bands, and the energy to peel it off the crystal", "method": {"name": "r²SCAN+rVV10, with HSE06 for the gap that is marked so", "program": "dft", "known_error": "In our tests its exfoliation energies lay within the wide scatter of measurements for three crystals and 35% under the one measurement for a fourth, the gaps of 11 monolayers were on average a fifth narrower than tunnelling spectra give on a substrate (which itself narrows them), and the ionisation energies of three dichalcogenides were within 0.15 eV of the usual values on a substrate, so that with the narrow gaps their affinities came out 0.4 to 0.6 eV too large, while wide-gap BN's ionisation energy was 1.5 eV too small. Those tests were all without HSE06."}, "notes": ["The layer's other figures leave out spin–orbit coupling.", "The layer was relaxed with about 14 Å of vacuum between its images, keeping its symmetry, and wasn't tested for distortions or unstable vibrations. Its cell is converged to about 0.3% by its stress, with any steps made between relaxations in fixed cells.", "The space group and the ground state are the bulk crystal's, as are the sizes of the errors in the later notes, though their warnings about the method hold for the layer too.", "The remaining notes are on the crystal's structure and ground state.", "The ground state's two gaps alone don't show whether spin–orbit coupling has inverted the bands.", "Without spin–orbit coupling, the gap in r²SCAN+rVV10 of a compound of Pb, Bi or Po can be far wider than the real one, as it is in PbTe and Bi₂Te₃.", "With spin–orbit coupling a gap in r²SCAN+rVV10 is usually too narrow, unless the bands are inverted, so it needn't be nearer the real one than the gap without."], "caution": "Some of these results are doubtful; see the notes after them.", "values": {"exfoliation_energy_meV_per_Å2": 34.0, "exfoliation_energy_meV_per_atom": 34, "layer_band_gap_eV": 0.75, "layer_gap_is_direct": false, "layer_least_direct_gap_eV": 0.98, "layer_valence_top_at": "X", "layer_conduction_bottom_at": "Γ", "layer_band_gap_hse06_eV": 1.18, "layer_band_gap_with_spin_orbit_eV": 0.33, "layer_ionisation_energy_eV": 5.04, "layer_electron_affinity_eV": 4.3, "layer_magnetic_order": "none", "layer_thickness_between_outermost_nuclei_Å": 19.62, "layer_strain_when_freed_percent": -0.3, "layer_spacing_in_the_crystal_Å": 22.37, "shortest_contact_between_layers_Å": 3.47}, "structure": {"free_layer": {"layer_group_in_its_standard_setting": "p4/mmm", "cell": {"a": 4.005, "b": 4.005, "gamma": 90.0}, "columns": ["element", "x", "y", "height_Å"], "atoms": [["Bi", 0.0, 0.0, -9.177], ["Bi", 0.5, 0.5, -5.075], ["Bi", 0.0, 0.0, -2.596], ["Bi", 0.0, 0.0, 2.596], ["Bi", 0.5, 0.5, 5.075], ["Bi", 0.0, 0.0, 9.177], ["O", 0.0, 0.5, -3.837], ["O", 0.5, 0.0, -3.837], ["O", 0.0, 0.5, 3.837], ["O", 0.5, 0.0, 3.837], ["Se", 0.5, 0.5, -9.808], ["Se", 0.0, 0.0, -6.548], ["Se", 0.5, 0.5, -1.171], ["Se", 0.5, 0.5, 1.171], ["Se", 0.0, 0.0, 6.548], ["Se", 0.5, 0.5, 9.808]], "relaxed_in": "r²SCAN+rVV10"}, "bulk_crystal": {"cell": {"a": 4.017, "c": 44.73}, "sites": [["Bi", "4e", 0, 0, 0.0579], ["Bi", "4e", 0, 0, 0.2049], ["Bi", "4e", 0, 0, 0.3869], ["O", "8g", 0, 0.5, 0.0856], ["Se", "4e", 0, 0, 0.146], ["Se", "4e", 0, 0, 0.2825], ["Se", "4e", 0, 0, 0.4738]], "relaxed_in": "r²SCAN+rVV10", "starting_structure": "a calculated one, made by putting other elements into a structure from the Materials Project or the Crystallography Open Database and relaxing it with the learned potential PET-OMat"}}, "ground_state": {"method": "r²SCAN+rVV10", "program": "dft", "energy_above_hull_meV_per_atom": 39, "magnetic_order": "none"}, "notes_on_the_results": {"notes": ["Where the edges lie is less sure than the gap, since other valleys may come close.", "In HSE06, by the DFT code, at the same positions and without spin–orbit coupling, the layer's gap is 1.18 eV, indirect by 0.10 eV. The crystal's gap in HSE06 is 0.89 eV.", "In the DFT code's r²SCAN+rVV10, the layer's gap is 0.33 eV with spin–orbit coupling and 0.75 eV without. The gaps alone don't show whether it has inverted the bands.", "The shortest contact between the crystal's layers is Bi–Se, which may be partly a chemical bond, unlike those in the van der Waals crystals of our tests."]}, "run_times": {"this_property": ["r²SCAN+rVV10 single point, 5 runs (16 atoms): from 14 s (36 k-points, cell with vacuum) to 28 s (128 k-points) on 4 vCPUs (AMD EPYC), summing to 99 s.", "r²SCAN+rVV10 single point, 4 runs (16 atoms, 128 k-points): 11 to 20 s each on 16 vCPUs, summing to 54 s.", "r²SCAN+rVV10 relaxation in a fixed cell, 3 runs (16 atoms, 64 k-points, cell with vacuum): from 13 s (5 steps) to 18 s (6 steps) on 16 vCPUs, summing to 45 s.", "r²SCAN+rVV10 single point with band energies, 12 runs (16 atoms, 64 k-points, cell with vacuum): from 6 s (bands at 14 k-points) to 49 s (bands at 46 k-points) on 16 vCPUs, summing to 2.6 min.", "HSE06 single point with band energies (16 atoms, 49 k-points, bands at 4 k-points, cell with vacuum): 38 s on 32 vCPUs (AMD EPYC).", "HSE06 single point with band energies (16 atoms, 49 k-points, bands at 3 k-points): 37 s on 16 vCPUs (AMD EPYC).", "r²SCAN+rVV10+SOC single point with band energies, 2 runs (16 atoms, 36 k-points, cell with vacuum): 42 s (bands at 11 k-points) and 50 s (with a search for the band edges over many further k-points) on 16 vCPUs (AMD EPYC).", "Together these used 2.1 vCPU-hours."]}}